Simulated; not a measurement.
{"formula": "Fe4Co8Ga3Ge", "space_group": "R-3m", "property": "plasma frequency and Fermi velocity", "method": {"name": "r²SCAN", "program": "The DFT code and BoltzTraP2 26.3.1", "known_error": "In our tests on 28 metals, its plasma frequencies missed the measured ones by 13% in the median and were mostly too high, most of all in the magnets Fe and FeSn, at 1.7 and 2.6 times the measured."}, "notes": ["BoltzTraP2 interpolated the bands from 2475 irreducible k-points. The sums over the Fermi surface are at 300 K, without spin–orbit coupling. The plasma frequency is Drude's, unscreened. All electrons are taken to have one mean free path λ, which isn't calculated. Correlations that make electrons heavier are left out.", "These are the figures of the magnetic order that is given, and can change much with that order.", "The remaining notes are on the crystal's structure and ground state.", "r²SCAN can give a metal moments that are too large, or that the real one lacks, and can choose the wrong order."], "values": {"plasma_frequency_eV": 5.44, "rms_fermi_velocity_1e5_m_per_s": 7.12, "resistivity_times_mean_free_path_1e-16_ohm_m2": 13.5, "lowest_plasma_frequency_eV": 5.21, "highest_plasma_frequency_eV": 5.56, "resistivity_times_mean_free_path_along_best_axis_1e-16_ohm_m2": 12.7, "resistivity_times_mean_free_path_along_worst_axis_1e-16_ohm_m2": 15.4, "spin_polarisation_of_current_percent": 97}, "structure": {"cell": {"a": 4.014, "c": 39.336}, "sites": [["Fe", "6c", 0, 0, 0.1243], ["Fe", "6c", 0, 0, 0.3749], ["Co", "6c", 0, 0, 0.0626], ["Co", "6c", 0, 0, 0.187], ["Co", "6c", 0, 0, 0.3126], ["Co", "6c", 0, 0, 0.4382], ["Ga", "3a", 0, 0, 0], ["Ga", "6c", 0, 0, 0.2501], ["Ge", "3b", 0, 0, 0.5]], "relaxed_in": "r²SCAN", "starting_structure": "a calculated one, made by putting other elements into a structure from the Materials Project or the Crystallography Open Database and relaxing it with the learned potential PET-OMat"}, "ground_state": {"method": "r²SCAN", "program": "dft", "energy_above_hull_meV_per_atom": 0, "magnetic_order": "ferromagnetic"}, "notes_on_the_results": {"notes": ["The plasma frequency is 5.56 eV in the ab plane and 5.21 along c, with a root mean square of 5.44.", "The resistivity times λ is 12.7 × 10⁻¹⁶ Ω m² in the ab plane and 15.4 along c, with a harmonic mean of 13.5.", "The mean plasma frequency is 5.41 eV for the majority spin and 0.62 eV for the minority spin, which add in squares. In these sums the two spins have 0.18 and 0.08 states per eV and atom, with root-mean-square velocities of 8.50 and 1.47 × 10⁵ m/s. With one relaxation time, the current's spin polarisation is 97%, in favour of the majority spin."]}, "run_times": {"this_property": ["r²SCAN single point with band energies, 24 runs (16 atoms, 1,352 k-points, spin-polarised): from 45 s (bands at 49 k-points) to 1.7 min (bands at 275 k-points) on 16 vCPUs, summing to 29 min.", "BoltzTraP2, band interpolation and Boltzmann transport, 5 runs (16 atoms, 18 bands): from 19 s (49 irreducible k-points) to 65 s (2,475 irreducible k-points) on 4 vCPUs (AMD EPYC), summing to 2.5 min.", "Together these used 7.9 vCPU-hours."]}}